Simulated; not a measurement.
{"formula": "Sr2CaNi9", "space_group": "R-3m", "property": "relaxed structure and formation energy", "method": {"name": "r²SCAN", "program": "dft", "known_error": "On magnetic metals in our tests, it missed measured formation enthalpies by 0.08 eV per atom and volumes by 2% on average. Its competing phases and elements may have used any of our builds. Put on one zero, their energies agreed within 0.13 meV per atom in nine of ten, but about one magnetic run in fifty ended in another state."}, "notes": ["A learned potential took the relaxation's first steps, and DFT finished it. No distortion of lower symmetry was looked for, except any that an order of spins or orbitals brings, so the crystal may be unstable against one.", "The hull is built from a list of measured and predicted phases of these elements, in the same method. Most of those were relaxed by a learned potential and then loosely by DFT, which in a few left the potential's cell as it was.", "In our tests the cohesive energies of 22 transition metals missed by 0.4 eV per atom on average, and a compound carries its elements' errors in proportion.", "The states at the Fermi level are averaged over about 0.1 eV.", "A label such as Ni1 counts that element's sites, in the structure's order.", "Our list of phases has no other structure of this formula, so none was compared.", "r²SCAN can give a metal moments that are too large, or that the real one lacks, and can choose the wrong order."], "caution": "Some of these results are doubtful; see the notes after them.", "values": {"formation_energy_eV_per_atom": 0.003, "energy_above_hull_meV_per_atom": 62, "cohesive_energy_eV_per_atom": 3.96, "band_gap_eV": 0.0, "states_at_fermi_level_per_eV_per_atom": 0.7, "unenhanced_sommerfeld_coefficient_mJ_per_K2_per_mol_of_atoms": 1.65, "density_g_per_cm3": 6.86, "volume_Å3_per_atom": 14.99, "magnetic_order": "ferromagnetic", "kind_of_order_is_decided_in_this_method": false, "net_moment_μB_per_formula_unit": 3.23, "dimensions_of_bonding": 3, "is_polar": false, "nearest_neighbours_Å": {"Ni–Ni": 2.38, "Ca–Ni": 2.9, "Sr–Ni": 2.94}, "neighbours": {"Sr": "12 Ni (6 at 2.94, 3 at 2.98 and 3 at 3.23 Å), 3 Sr at 3.20 Å and 1 Ca at 3.44 Å", "Ca": "18 Ni (6 at 2.90 and 12 at 3.16 Å) and 2 Sr at 3.44 Å", "Ni1": "6 Ni at 2.62 Å and 6 Sr at 2.98 Å [icosahedron]", "Ni2": "9 Ni (3 at 2.38, 3 at 2.42 and 3 at 2.90 Å) and 3 Ca at 2.90 Å", "Ni3": "7 Ni at 2.38 to 2.62 Å, 3 Sr (2 at 2.94 and 1 at 3.23 Å) and 2 Ca at 3.16 Å [icosahedron]"}, "lowest_mixture_of_other_formulas": [{"formula": "Sr2Ni3", "space_group": "P-3m1", "share_of_atoms": 0.417, "formation_energy_eV_per_atom": -0.048, "structure_is_from": "OQMD"}, {"formula": "Ca2Ni7", "space_group": "R-3m", "share_of_atoms": 0.375, "formation_energy_eV_per_atom": -0.105, "structure_is_from": "the Materials Project"}, {"formula": "Ni", "share_of_atoms": 0.208}], "energy_above_that_mixture_meV_per_atom": 62}, "structure": {"cell": {"a": 5.028, "c": 24.648}, "sites": [["Sr", "6c", 0, 0, 0.1394], ["Ca", "3a", 0, 0, 0], ["Ni", "3b", 0, 0, 0.5], ["Ni", "6c", 0, 0, 0.3317], ["Ni", "18h", 0.164, 0.836, 0.4107]], "relaxed_in": "r²SCAN", "before_relaxation": {"source": "a calculated one from the Alexandria database", "space_group": "R-3m", "cell": {"a": 5.09, "c": 24.812}, "sites": [["Sr", "6c", 0, 0, 0.1394], ["Ca", "3a", 0, 0, 0], ["Ni", "3b", 0, 0, 0.5], ["Ni", "6c", 0, 0, 0.3318], ["Ni", "18h", 0.1641, 0.8359, 0.4113]]}}, "notes_on_the_results": {"notes": ["The formation energy is relative to fcc Sr (ferromagnetic in r²SCAN, unlike the real metal; the moments lower that metal by about 8 meV per Sr atom), fcc Ca and ferromagnetic fcc Ni.", "The relaxed crystal is itself among the listed phases, one built by analogy with a form of CaMg₂Ni₉.", "The magnetic order is undecided, since the lowest states are too close to rank with confidence."]}, "run_times": {"relaxation_and_ground_state": ["The learned potential PET-OMat, first guess at the structure, which DFT may not use (12 atoms): 10 s on 4 vCPUs (AMD EPYC).", "r²SCAN single point, 8 runs (12 atoms): from 14 s (256 k-points, light settings) to 60 s (256 k-points, spin-polarised, light settings) on 4 vCPUs (Intel Xeon), summing to 4.7 min.", "r²SCAN single point, 12 runs (spin-polarised): from 8 s (24 atoms, 128 k-points, light settings) to 52 s (24 atoms, 256 k-points) on 16 vCPUs, summing to 4.1 min.", "r²SCAN relaxation, 2 runs (spin-polarised, 5 steps): 28 s (12 atoms, 256 k-points) and 53 s (24 atoms, 128 k-points) on 16 vCPUs (Intel Xeon).", "r²SCAN single point with band energies (12 atoms, 512 k-points, bands at 150 k-points, spin-polarised): 22 s on 16 vCPUs (AMD EPYC).", "Together these used 1.9 vCPU-hours."]}}